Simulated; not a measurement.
{"formula": "NiCu5", "space_group": "Amm2", "property": "optical response and colour of a metal", "method": {"name": "r²SCAN", "program": "dft", "known_error": "In our tests on 21 metals, its reflectance near 633 nm missed the measured one by 4 percentage points in the median, but by 19 to 28 in copper, TiN and AuAl₂, and in an earlier test by 38 in VN."}, "notes": ["The spectrum is that of independent particles, without local fields or spin–orbit coupling. The free electrons' damping isn't calculated, but taken as 0.1 eV. The transitions between bands are smeared by 0.1 eV, and their lifetimes, which would smooth peaks and dips, are left out.", "A reflectance is a flat surface's at normal incidence, and the colour is that of its mirror reflection in daylight. They and ε are means over polarisations. The film is free-standing and has that mean ε, and the sunlight is AM1.5G. The sphere is far smaller than the wavelength, and a value for a range is a mean over photon energy.", "r²SCAN puts the filled d bands of Cu too high, so any transitions from them begin too low, in a true metal by some tenths of an eV.", "The lowest plasmon is taken as the first energy at which ε₁ rises through zero with an ε₂ under 2, or under 5 if that zero is sharp."], "caution": "The crystal's structure or ground state is in some doubt; see the notes after the results.", "structure": {"cell": {"a": 4.124, "b": 2.521, "c": 12.984}, "sites": [["Ni", "2a", 0, 0, 0], ["Cu", "2a", 0, 0, 0.334], ["Cu", "2a", 0, 0, 0.6646], ["Cu", "2b", 0.5, 0, 0.221], ["Cu", "2b", 0.5, 0, 0.5531], ["Cu", "2b", 0.5, 0, 0.8886]], "relaxed_in": "r²SCAN", "starting_structure": "a calculated one from the Alexandria database"}, "values": {"unscreened_plasma_energy_of_free_electrons_eV": 6.44, "least_unscreened_plasma_energy_over_polarisations_eV": 6.38, "polarisation_of_plasmon_and_onset": "none, as they are those of the mean ε", "lowest_plasmon_eV": null, "interband_onset_eV": null, "reflectance_percent": {"450 nm": 61, "550 nm": 65, "633 nm": 68, "650 nm": 69}, "permittivity_at_633_nm": {"ε1": -12, "ε2": 16}, "interband_ε2": {"0.5 eV": 49, "0.75 eV": 40, "1 eV": 32, "1.25 eV": 26, "1.5 eV": 21, "2 eV": 16, "3 eV": 9.0, "5 eV": 5.7}, "plasmonic_quality_−ε1/ε2_at_633_nm": 0.74, "colour_CIELAB": {"L*": 85, "a*": 1, "b*": 4, "C*": 4}, "sunlight_absorbed_by_an_opaque_piece_percent": 28, "daylight_through_a_10_nm_film_percent": 27, "width_of_hyperbolic_range_eV": 0.0, "absorption_of_a_small_sphere_in_water_um2_per_um3": {"400 to 700 nm": 19, "700 to 1350 nm": 3.8}, "mean_interband_ε2_from_800_to_2500_nm": 32}, "ground_state": {"method": "r²SCAN", "program": "dft", "energy_above_hull_meV_per_atom": 29, "magnetic_order": "none"}, "notes_on_the_results": {"notes": ["The free electrons' plasma energy is 6.44 eV (6.5 along a, 6.4 along b and 6.4 along c). The mean ε₁ first rises through zero at 4.81 eV, but with an ε₂ of 4.3 that is too damped to count as a plasmon. With such a loss a zero counts only if its width is under a fifth of its energy, and this one's width is 1.09 eV. The mean ε has no plasmon up to 24 eV.", "Up to 8 eV, the mean ε₂ of the transitions between bands has a local peak of 7.6 at 5.2 eV. It is already over 1 at 0.3 eV, the lowest energy that is looked at, so no onset is given.", "Between 0.5 and 5 eV, a small sphere of it in water absorbs with its most prominent peak at 4.44 eV, where its cross-section for each volume is 88 μm² per μm³ and ε is −2.3 + 4.8i for the polarisation that absorbs most. The sphere's plasmon needs ε₁ near −3.5 and a small ε₂.", "From 4.69 eV to 4.91 eV, ε₁ is negative for one polarisation and positive for another. But to count as hyperbolic it has to be larger in size than ε₂ in both, and no such range is 0.05 eV wide. Within that stretch it comes nearest at 4.78 eV, where ε is 0.71 + 4.2i along a, −0.81 + 4.4i along b and −0.55 + 4.2i along c.", "The remaining notes are on the crystal's structure and ground state.", "Another structure of this formula, one from Alexandria in space group Cmmm, lies 15 meV per atom below the crystal."]}, "run_times": {"this_property": ["r²SCAN single point with independent-particle optics (6 atoms, 972 k-points, 88 bands, k·p interpolation between the k-points): 3.1 min on 4 vCPUs (Intel Xeon)."]}}